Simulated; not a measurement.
{"formula": "CeTe3", "space_group": "Cmcm", "property": "relaxed structure and ground state", "method": {"name": "revPBE", "program": "dft", "in_general": "The crystal is relaxed with density functional theory in a plane-wave PAW code, using revPBE, a GGA functional, with spin. DFT starts from a learned potential's guess (PET-MAD or PET-OMat) where that lies near the starting structure, and from the starting structure too where the guess goes far. A few collinear magnetic orders are tried wherever a moment survives, and the relaxation keeps the starting symmetry unless such an order lowers it. All this is at 0 K, for perfectly ordered crystals, without zero-point energy, spin–orbit coupling, a Hubbard U or long-range dispersion forces.", "caveats": ["The ground state's runs didn't search the filling of the open d or f shell, so a state of lower energy, perhaps with a gap, may have been missed."]}, "notes": ["Ce's 4f electrons are in the valence. Functionals often place such levels poorly, and we haven't tested revPBE on them."], "caution": "Some of these results are doubtful; see the notes after them.", "values": {"volume_Å3_per_atom": 39.71, "density_g_per_cm3": 5.47, "formation_energy_eV_per_atom": -0.998, "band_gap_eV": 0.0, "magnetic_order": "antiferromagnetic", "net_spin_moment_μB_per_formula_unit": 0.0, "largest_atomic_spin_moment_μB": 0.74}, "structure": {"cell": {"a": 4.432, "b": 32.006, "c": 4.479}, "sites": [["Ce", "4c", 0, 0.1834, 0.25], ["Te", "4c", 0, 0.2873, 0.25], ["Te", "4c", 0, 0.6059, 0.25], ["Te", "4c", 0, 0.8939, 0.25]], "relaxed_in": "revPBE", "starting_structure": "a calculated one from the Materials Project", "before_relaxation": {"space_group": "Cmcm", "cell": {"a": 4.391, "b": 26.255, "c": 4.393}, "sites": [["Ce", "4c", 0, 0.1689, 0.25], ["Te", "4c", 0, 0.2951, 0.25], ["Te", "4c", 0, 0.5741, 0.25], ["Te", "4c", 0, 0.9261, 0.25]]}}, "notes_on_the_results": {"notes": ["Relaxed CeTe₃: space group Cmcm, 8 atoms in the primitive cell, 39.71 Å³ per atom, 5.47 g/cm³", "Neighbours: Ce has 9 Te (4 at 3.29, 3 at 3.33 and 2 at 3.34 Å). Te1 has 5 Ce (4 at 3.29 and 1 at 3.33 Å). Te2 has 4 Te at 3.15 Å and 2 Ce at 3.33 Å. Te3 has 4 Te at 3.15 Å and 2 Ce at 3.34 Å.", "The strongest bonds, judged by their lengths, form layers, and the shortest contact between those is Te–Te at 7.14 Å.", "DFT ends in this structure from a learned potential's guess, which lay near the starting structure.", "Formation energy: −0.998 eV per atom, from fcc Ce (space group Fm-3m) and trigonal Te (space group P3_121).", "Magnetism: antiferromagnetic, with no net moment. Spins are parallel out to 4.48 Å, and opposed in all of the Ce–Ce pairs at 5.30 Å and in none at 6.30 Å. The spins form alternating (010) layers, 4.3 to 11.7 Å apart. The pairs that Te bridges at over 140° are Ce–Te–Ce at 6.30 Å (147°), all parallel. The moments within atomic spheres, whose radii are about 0.4 of each atom's shortest bond and so grow with it, are Ce ±0.74 μB.", "This is the lowest state found from 14 collinear starts. On the structure relaxed from parallel spins, rougher runs with fewer k-points give the states these energies in meV per Ce, by the share of Ce–Ce pairs that are opposed: none at 4.44 Å, all at 5.30 Å, none at 6.28 Å and none at 11.95 Å, −27; this order (none at 4.44 Å, all at 5.30 Å, none at 6.28 Å and all at 11.95 Å), −27; none at 4.44 Å, none at 5.30 Å, none at 6.28 Å and all at 11.95 Å, −4.9; all at 4.44 Å, half at 5.30 Å, none at 6.28 Å and half at 11.95 Å, −1.2; half at 4.44 Å, half at 5.30 Å, all at 6.28 Å and half at 11.95 Å, −0.2; parallel, 0. With each relaxed and with the full k-points, this state lies 22 meV per Ce below parallel spins. The list leaves out further states, from +7.2 up.", "Band gap (revPBE): none, so it is a metal. The density of states at the Fermi level, averaged over about 0.1 eV, is 1.14 per eV per atom."], "on_the_method": {"caveats": ["Its layers, chains or molecules are all but unbound in this functional, so its volume probably depends on where the relaxation stopped."]}}, "run_times": {"this_calculation": ["revPBE single point, 12 runs: from 8 s (8 atoms, 120 k-points, light settings) to 2.7 min (8 atoms, 120 k-points, spin-polarised, light settings) on 4 vCPUs, summing to 16 min.", "revPBE single point, 7 runs (16 atoms, spin-polarised, light settings): from 23 s (80 k-points) to 3.4 min (100 k-points) on 16 vCPUs, summing to 7.8 min.", "revPBE relaxation, 4 runs (8 atoms, spin-polarised): from 43 s (140 k-points, 4 steps) to 6.3 min (432 k-points, 8 steps) on 16 vCPUs, summing to 12 min.", "revPBE single point with band energies (8 atoms, 432 k-points, bands at 166 k-points, spin-polarised): 84 s on 16 vCPUs (AMD EPYC).", "Together these used 6.6 vCPU-hours."]}}